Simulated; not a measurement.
{"formula": "KGdW2O8", "space_group": "C2/c", "property": "dielectric response", "method": {"name": "r²SCAN finite displacements for the vibrations and the Born charges, by forces and Berry phases, and HSE06 perturbation theory for the electronic permittivity, at 0 K, in its magnetic order", "program": "dft", "known_error": "In our tests of this method on magnetic insulators in which HSE06 gave a value, most of them with a U, the electronic permittivity was typically 5% from the measured one (12 crystals, whose mean errors reached 10%), and the static one typically 7% (15, many measured at room temperature, whose mean errors reached 21%)."}, "notes": ["Perturbation theory here doesn't take r²SCAN with spin, so the electronic permittivity is HSE06's, on the same structure.", "The indices and the reflectance, at normal incidence, hold well below the gap and above the vibrations, and the polarisability is by Clausius and Mossotti's relation. A single permittivity is a mean over directions, and the single index and the reflectance follow from the mean electronic permittivity. The principal indices are listed lowest first, and the birefringence is their spread.", "Tensors have x along a and y in the plane of a and b, and a Born tensor is that of the atom at its site's listed position, with a row for each direction of the field. An element's sites are numbered in the structure's order.", "The listed frequencies are harmonic, at Γ and transverse, with each degenerate set given once. Stability away from Γ wasn't calculated.", "The values leave out spin–orbit coupling.", "The remaining notes are on the crystal's structure and ground state.", "In a wide-gap oxide of Ti, V, Nb, Ta, Mo or W, the gap in r²SCAN is typically 0 to 15% below the measured edge of absorption, by our tests.", "r²SCAN can choose the wrong magnetic order, or give one to a crystal that really has none."], "caution": "The crystal's structure or ground state is in some doubt; see the notes after the results.", "structure": {"cell": {"a": 10.718, "b": 10.46, "c": 7.593, "beta": 130.83}, "sites": [["K", "4e", 0, 0.2009, 0.25], ["Gd", "4e", 0, 0.7725, 0.25], ["W", "8f", 0.1954, 0.4993, 0.2361], ["O", "8f", 0.0241, 0.3928, 0.9729], ["O", "8f", 0.1274, 0.0796, 0.6875], ["O", "8f", 0.1904, 0.4256, 0.4428], ["O", "8f", 0.2277, 0.1568, 0.1293]], "relaxed_in": "r²SCAN", "starting_structure": "a measured one from the Crystallography Open Database"}, "values": {"static_permittivity": 12.7, "electronic_permittivity": 3.86, "ionic_permittivity": 8.88, "refractive_index": 1.96, "principal_refractive_indices": [1.934, 1.969, 1.99], "birefringence": 0.056, "reflectance_below_the_gap": 0.106, "electronic_polarisability_Å3_per_formula_unit": 18.8, "static_permittivity_tensor": [[14.3, 0, -0.8], [0, 11.9, 0], [-0.8, 0, 12.1]], "electronic_permittivity_tensor": [[3.93, 0, -0.04], [0, 3.74, 0], [-0.04, 0, 3.91]], "born_charges_e": [{"site": "K", "mean": 1.25, "tensor": [[1.14, 0, 0.08], [0, 1.42, 0], [0.09, 0, 1.2]]}, {"site": "Gd", "mean": 4.78, "tensor": [[4.51, 0, -0.16], [0, 5.51, 0], [0, 0, 4.32]]}, {"site": "W", "mean": 5.72, "tensor": [[6.14, 0.19, -0.2], [-0.53, 4.95, 0.56], [-0.23, 0.31, 6.05]]}, {"site": "O1", "mean": -2.41, "tensor": [[-1.88, 0.34, -0.72], [0.42, -2.39, -0.81], [-0.55, -0.84, -2.97]]}, {"site": "O2", "mean": -2.16, "tensor": [[-3.48, 1.59, -0.35], [1.52, -1.85, 0.21], [-0.42, 0.34, -1.16]]}, {"site": "O3", "mean": -1.97, "tensor": [[-2.29, -0.52, 1.56], [-0.24, -1.11, 0.25], [1.43, 0.54, -2.51]]}, {"site": "O4", "mean": -2.19, "tensor": [[-1.32, 0.25, -0.25], [0.04, -3.08, 1.23], [-0.28, 1.41, -2.16]]}], "infrared_active_frequencies_cm-1": [96, 101, 101, 108, 115, 132, 140, 147, 169, 184, 187, 221, 258, 280, 290, 303, 322, 342, 360, 371, 394, 410, 425, 430, 447, 603, 619, 736, 765, 765, 831, 880, 926], "permittivity_that_each_adds": [0.44, 0.01, 0.27, 0.43, 0.02, 1.24, 0.81, 0.22, 0.16, 0.27, 0.78, 0.0, 0.98, 0.05, 0.0, 0.17, 0.03, 0.15, 0.02, 0.63, 0.01, 0.22, 0.01, 0.01, 0.33, 0.56, 0.3, 0.18, 0.33, 0.13, 0.05, 0.07, 0.02], "other_optical_frequencies_cm-1": [77, 84, 92, 98, 109, 117, 127, 138, 146, 162, 172, 188, 204, 215, 232, 252, 268, 275, 296, 313, 341, 346, 370, 400, 409, 439, 521, 525, 676, 678, 748, 760, 766, 807, 907, 939], "highest_polar_longitudinal_frequency_cm-1": 945}, "measured": ["Measured: refractive index 2.02 (at 800 nm)."], "ground_state": {"method": "r²SCAN", "program": "dft", "energy_above_hull_meV_per_atom": 0, "magnetic_order": "antiferromagnetic", "kind_of_order_is_decided_in_this_method": false}, "notes_on_the_results": {"notes": ["Of the 8.88 that the ions add to the mean permittivity, 1.24 comes from the vibration at 132 cm⁻¹ (kinetic energy 41% K, 33% Gd and 17% W), 0.98 from that at 258 cm⁻¹ (89% O and 10% W) and 0.81 from that at 140 cm⁻¹ (39% K, 36% W and 15% O). The lowest vibration that adds 0.1 or more is at 96 cm⁻¹ (47% W, 33% Gd and 17% O), and adds 0.44. The polar vibrations' mean frequency, weighted by what each adds and taken over inverse squares, is 172 cm⁻¹.", "The lowest optical vibration's kinetic energy is 44% W and 40% Gd, and the highest one's 97% O.", "The structure's symmetry forbids piezoelectricity.", "For comparison, the crystal was relaxed again and calculated wholly in PBEsol, with a U of 6.2 eV on W. Its volume there is 1.1% smaller. Its gap on the k-mesh is then 3.62 eV. That gives a mean electronic permittivity of 4.49 and a static one of 15.5, with the lowest vibration at 71 cm⁻¹. That relaxation, and any run in PBEsol with phonons or Berry phases, count in this record's times, but not in its values.", "The remaining notes are on the crystal's structure and ground state.", "The magnetic order is undecided, since the lowest states are too close to rank with confidence.", "The gap depends on the order: in r²SCAN and on the same k-points, another state, with a net moment of 7.0 μB per formula unit, has a gap that is 0.06 eV narrower."]}, "run_times": {"this_property": ["r²SCAN finite-difference Γ-point phonons with their ground state (24 atoms, 3×3×3 k-mesh, spin-polarised): 12 min on 16 vCPUs (AMD EPYC).", "r²SCAN single point with Berry-phase polarisation (24 atoms, 3×3×3 k-mesh, spin-polarised): 44 s on 4 vCPUs (AMD EPYC).", "r²SCAN single point with Berry-phase polarisation, 36 runs (24 atoms, 3×3×3 k-mesh, spin-polarised): 13 to 21 s each on 16 vCPUs (AMD EPYC), summing to 11 min.", "HSE06 single point (24 atoms, 2×2×2 k-mesh, spin-polarised): 27 s on 16 vCPUs (AMD EPYC).", "HSE06 DFPT permittivity and Born charges with their ground state (24 atoms, 2×2×2 k-mesh, further k-points of its own for the field's response, spin-polarised): 6.3 min on 16 vCPUs (AMD EPYC).", "PBEsol+U single point (24 atoms, 3×3×3 k-mesh, spin-polarised): 16 s on 4 vCPUs (AMD EPYC).", "PBEsol+U single point (24 atoms, 5×5×5 k-mesh, spin-polarised): 28 s on 16 vCPUs (AMD EPYC).", "PBEsol+U relaxation (24 atoms, 3×3×3 k-mesh, spin-polarised, 8 steps): 25 s on 16 vCPUs (AMD EPYC).", "PBEsol+U single point with band energies, 2 runs (24 atoms, 5×5×5 k-mesh, spin-polarised): 35 s (bands at 77 k-points) and 38 s (bands at 37 k-points) on 16 vCPUs (AMD EPYC).", "PBEsol+U DFPT Γ-point phonons, permittivity and Born charges with their ground state (24 atoms, 3×3×3 k-mesh, further k-points of its own for the field's response, spin-polarised): 2.5 min on 16 vCPUs (AMD EPYC).", "Together these used 9.1 vCPU-hours."]}}